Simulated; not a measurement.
{"formula": "Nb2Si2O8(SO4)", "space_group": "Cc", "property": "band gap", "method": {"name": "HSE06, without phonons or spin–orbit coupling, but for the values that name the coupling", "program": "dft"}, "notes": ["HSE06's band edges were sought on its k-mesh, at points where the ground state's bands lie at or near their edges, and where its own levels pointed to a narrower gap. So a place that symmetry doesn't fix is usually taken from those bands, and is only rough.", "Coordinates of k are in the reciprocal axes of the conventional cell."], "structure": {"cell": {"a": 15.338, "b": 8.8, "c": 9.1, "beta": 125.23}, "sites": [["Nb", "4a", 0, 0.233, 0], ["Nb", "4a", 0.2248, 0.2521, 0.6648], ["Si", "4a", 0.1117, 0.0326, 0.8315], ["Si", "4a", 0.2487, 0.3897, 0.3346], ["S", "4a", 0.4676, 0.1054, 0.8338], ["O", "4a", 0.0338, 0.1399, 0.8559], ["O", "4a", 0.031, 0.0678, 0.1514], ["O", "4a", 0.0646, 0.3324, 0.4955], ["O", "4a", 0.1374, 0.3239, 0.1627], ["O", "4a", 0.1803, 0.0788, 0.5012], ["O", "4a", 0.1839, 0.1389, 0.7979], ["O", "4a", 0.2534, 0.3614, 0.5148], ["O", "4a", 0.2533, 0.4292, 0.8053], ["O", "4a", 0.3495, 0.3054, 0.3564], ["O", "4a", 0.3775, 0.18, 0.8263], ["O", "4a", 0.4591, 0.0585, 0.3513], ["O", "4a", 0.4604, 0.1354, 0.6701]], "relaxed_in": "r²SCAN", "starting_structure": "a calculated one from the Materials Project"}, "values": {"band_gap_eV": 4.84, "gap_type": "indirect", "valence_top_at": "zone-boundary point k = (1, 0, 0)", "conduction_bottom_at": "near k = (0.38, 0, −0.23)", "least_direct_gap_eV": 4.88, "least_direct_gap_at": "Γ", "band_gap_with_spin_orbit_eV": 4.81}, "ground_state": {"method": "r²SCAN", "program": "dft", "energy_above_hull_meV_per_atom": 0, "band_gap_eV": 3.72, "magnetic_order": "none"}, "notes_on_the_results": {"notes": ["The gap with spin–orbit coupling is HSE06's, less the 0.03 eV that the coupling takes from the gap in r²SCAN on this structure."], "on_the_method": {"known_error": "In our tests on 35 oxides of early transition metals to which it gave over 4 eV, HSE06's gap was always wider than the measured one, mostly an edge of absorption, by 1.0 eV on average."}}, "run_times": {"this_property": ["HSE06 single point with band energies (34 atoms, 16 k-points, bands at 6 k-points): 75 s on 16 vCPUs (AMD EPYC).", "r²SCAN+SOC single point with band energies (34 atoms, 3×3×3 k-mesh, with a search for the band edges over many further k-points): 3.9 min on 16 vCPUs (AMD EPYC).", "Together these used 83 vCPU-minutes.", "Of these, the runs added for a study of the band edges with spin–orbit coupling (methods run: r²SCAN+SOC) used 63 vCPU-minutes.", "A calculation may also rest on runs that weren't added for it."]}}